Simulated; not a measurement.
{"formula": "Ce3NiSiS7", "space_group": "P6_3", "property": "relaxed structure and formation energy", "method": {"name": "r²SCAN", "program": "dft", "known_error": "On magnetic metals in our tests, it missed measured formation enthalpies by 0.08 eV per atom and volumes by 2% on average. Its competing phases and elements may have used any of our builds. Put on one zero, their energies agreed within 0.13 meV per atom in nine of ten, but about one magnetic run in fifty ended in another state."}, "notes": ["A learned potential took the relaxation's first steps, and DFT finished it. No distortion of lower symmetry was looked for, except any that an order of spins or orbitals brings, so the crystal may be unstable against one.", "The hull is built from a list of measured and predicted phases of these elements, in the same method. Most of those were relaxed by a learned potential and then loosely by DFT, which in a few left the potential's cell as it was.", "In our tests the cohesive energies of 22 transition metals missed by 0.4 eV per atom on average, and a compound carries its elements' errors in proportion.", "The states at the Fermi level are averaged over about 0.1 eV.", "A label such as S1 counts that element's sites, in the structure's order.", "Our list of phases has no other structure of this formula, so none was compared.", "r²SCAN leaves the 4f electron of trivalent Ce at the Fermi level, which can make an insulator a metal. A partly filled 4f shell has several states in r²SCAN, and a calculation can end in one that is up to 0.1 eV per atom above the lowest.", "Without a U, r²SCAN can turn an insulating sulfide or selenide with moments into a metal, as r²SCAN did GaV₄S₈ in our tests, though most such metals had no gap in HSE06 either.", "r²SCAN can give a metal moments that are too large, or that the real one lacks, and can choose the wrong order.", "The moment on Ce is the spin alone, without the orbital moment, which opposes the spin and is usually larger."], "caution": "Some of these results are doubtful; see the notes after them.", "values": {"formation_energy_eV_per_atom": -1.794, "energy_above_hull_meV_per_atom": 8, "cohesive_energy_eV_per_atom": 5.29, "band_gap_eV": 0.0, "states_at_fermi_level_per_eV_per_atom": 0.39, "unenhanced_sommerfeld_coefficient_mJ_per_K2_per_mol_of_atoms": 0.92, "density_g_per_cm3": 4.68, "volume_Å3_per_atom": 21.65, "magnetic_order": "ferrimagnetic", "kind_of_order_is_decided_in_this_method": false, "net_moment_μB_per_formula_unit": 2.0, "dimensions_of_bonding": 3, "is_polar": true, "nearest_neighbours_Å": {"Si–S": 2.1, "Ni–S": 2.2, "Ce–S": 2.82}, "neighbours": {"Ce": "8 S at 2.82 to 3.11 Å and 1 Ni at 3.18 Å", "Ni": "3 S at 2.20 Å, 2 Ni at 2.88 Å and 3 Ce at 3.18 Å [NiS₃ trigonal plane]", "Si": "4 S (1 at 2.10 and 3 at 2.13 Å) [SiS₄ tetrahedron]", "S1": "1 Si at 2.10 Å and 3 Ce at 3.10 Å", "S2": "1 Ni at 2.20 Å and 4 Ce at 2.82 to 3.11 Å", "S3": "1 Si at 2.13 Å and 3 Ce (1 at 2.90, 1 at 3.01 and 1 at 3.04 Å)"}, "shortest_distances_of_other_pairs_Å": {"Ce–Si": 3.69}, "lowest_mixture_of_other_formulas": [{"formula": "Ce6NiSi2S14", "space_group": "P3", "share_of_atoms": 0.867, "formation_energy_eV_per_atom": -1.873, "structure_is_by_analogy": true}, {"formula": "Ce2S3", "space_group": "Pnma", "share_of_atoms": 0.059, "formation_energy_eV_per_atom": -2.422, "structure_is_from": "the Materials Project"}, {"formula": "Ni3S2", "space_group": "R32", "share_of_atoms": 0.05, "formation_energy_eV_per_atom": -0.432, "structure_is_from": "the Materials Project"}, {"formula": "Ni2Si", "space_group": "Pnma", "share_of_atoms": 0.024, "formation_energy_eV_per_atom": -0.529, "structure_is_from": "the Materials Project"}], "energy_above_that_mixture_meV_per_atom": 8}, "structure": {"cell": {"a": 10.206, "c": 5.761}, "sites": [["Ce", "6c", 0.1228, 0.3542, 0], ["Ni", "2a", 0, 0, 0.4806], ["Si", "2b", "1/3", "2/3", 0.5867], ["S", "2b", "1/3", "2/3", 0.2229], ["S", "6c", 0.0844, 0.2453, 0.4875], ["S", "6c", 0.1131, 0.5884, 0.7276]], "relaxed_in": "r²SCAN", "before_relaxation": {"source": "a guess, made by putting other elements into another crystal's structure, and relaxing or resizing it with learned potentials", "space_group": "P6_3", "cell": {"a": 10.179, "c": 5.777}, "sites": [["Ce", "6c", 0.1224, 0.3551, 0], ["Ni", "2a", 0, 0, 0.4793], ["Si", "2b", "1/3", "2/3", 0.5864], ["S", "2b", "1/3", "2/3", 0.2241], ["S", "6c", 0.0837, 0.2451, 0.487], ["S", "6c", 0.1131, 0.5888, 0.7268]]}}, "notes_on_the_results": {"notes": ["Through its 8 S, Ce shares faces with 2 Ce, edges with 4 Ce, 1 Ni and 1 Si, and corners with 6 Ce, 2 Ni and 2 Si. Through its 3 S, Ni shares edges with 3 Ce, and corners with 6 Ce. Through its 4 S, Si shares edges with 3 Ce, and corners with 6 Ce.", "The formation energy is relative to fcc Ce, ferromagnetic fcc Ni, diamond Si and orthorhombic S₈.", "The relaxed crystal is itself among the listed phases, one built by analogy with a form of Ce₃CuSiS₇.", "The magnetic order is undecided, since a search that included doubled cells couldn't be completed, and an order in one may lie lower. Within the cell too, the lowest states are too close to rank with confidence.", "A distortion to a lower symmetry shifts atoms by up to 0.01 Å, which is averaged out in the structure that is given."]}, "run_times": {"relaxation_and_ground_state": ["The learned potential PET-OMat, first guess at the structure, which DFT may not use (24 atoms): 10 s on 4 vCPUs (AMD EPYC).", "r²SCAN single point (24 atoms, 36 k-points, spin-polarised): 65 s on 4 vCPUs (Intel Xeon).", "r²SCAN single point, 19 runs: from 13 s (24 atoms, 96 k-points, light settings) to 14 min (24 atoms, 324 k-points, spin-polarised) on 16 vCPUs, summing to 70 min.", "r²SCAN relaxation, with its SCF unconverged, 8 runs (spin-polarised): from 4.2 min (24 atoms, 112 k-points) to 4.2 h (48 atoms, 162 k-points) on 16 vCPUs, summing to 6.6 h.", "r²SCAN relaxation (24 atoms, 112 k-points, spin-polarised, 7 steps): 27 min on 16 vCPUs (AMD EPYC).", "r²SCAN relaxation, 5 runs (spin-polarised): from 15 min (24 atoms, 225 k-points, 6 steps) to 3.3 h (48 atoms, 48 k-points, 6 steps) on 32 vCPUs, summing to 6.0 h.", "r²SCAN single point, 30 runs (spin-polarised): from 3.0 min (24 atoms, 45 k-points, light settings) to 1.8 h (24 atoms, 96 k-points, light settings) on 16 vCPUs, summing to 8.3 h.", "r²SCAN single point (48 atoms, 162 k-points, spin-polarised): 3.4 h on 32 vCPUs (Intel Xeon).", "r²SCAN single point, with its SCF unconverged, 2 runs (spin-polarised): 13 min (24 atoms, 96 k-points, light settings) and 1.9 h (48 atoms, 162 k-points) on 16 vCPUs (Intel Xeon).", "r²SCAN relaxation, 3 runs (24 atoms, spin-polarised): from 8.8 min (112 k-points, 5 steps) to 37 min (200 k-points, 11 steps) on 16 vCPUs, summing to 61 min.", "r²SCAN relaxation, out of memory (48 atoms, 162 k-points, spin-polarised): 7 s on 32 vCPUs (Intel Xeon).", "r²SCAN single point with band energies, 3 runs (24 atoms, 180 k-points, spin-polarised): from 20 min (bands at 30 k-points) to 30 min (bands at 32 k-points) on 32 vCPUs (Intel Xeon), summing to 75 min.", "Together these used 656 vCPU-hours."]}}